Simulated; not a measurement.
{"formula": "V3Mo2Mn", "space_group": "Cmmm", "property": "altermagnetism and spin splitting", "method": {"name": "r²SCAN", "program": "dft", "known_error": "Its classing of a given order agreed with a second analysis for all 137 antiferromagnets in our tests, so it is as sure as the calculated order and structure."}, "notes": ["The remaining notes are on the crystal's structure and ground state.", "r²SCAN can give a metal moments that are too large, or that the real one lacks, and can choose the wrong order."], "values": {"is_altermagnet": false, "largest_spin_moment_within_a_sphere_μB": 2.63}, "structure": {"cell": {"a": 4.277, "b": 12.84, "c": 6.087}, "sites": [["V", "4k", 0, 0, 0.2504], ["V", "8n", 0, 0.3327, 0.2512], ["Mo", "2b", 0.5, 0, 0], ["Mo", "2c", 0.5, 0, 0.5], ["Mo", "4i", 0, 0.1669, 0], ["Mn", "4j", 0, 0.1696, 0.5]], "relaxed_in": "r²SCAN", "starting_structure": "a calculated one from the Alexandria database"}, "ground_state": {"method": "r²SCAN", "program": "dft", "energy_above_hull_meV_per_atom": 43, "magnetic_order": "antiferromagnetic"}, "notes_on_the_results": {"notes": ["In the calculated order, spins are opposed in all of the Mn–V2 pairs at 2.58 Å and in all at 2.62 Å. An element's sites are numbered as they come in the structure. The real crystal's pattern can be another.", "It isn't an altermagnet, since a translation takes one spin's atoms to the other's, which makes the two spins' bands the same at every k-point. None of the orders that were searched is one."]}}